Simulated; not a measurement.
{"formula": "Zn3As2O6", "space_group": "Pbam", "property": "relaxed structure and formation energy", "method": {"name": "r²SCAN", "program": "dft", "known_error": "On oxides and halides in our tests, it missed measured formation enthalpies by 0.07 eV per atom and volumes by 1% on average. Its competing phases and elements may have used any of our builds. Put on one zero, their energies agreed within 0.13 meV per atom in nine of ten, but about one magnetic run in fifty ended in another state."}, "notes": ["A learned potential took the relaxation's first steps, and DFT finished it. No distortion of lower symmetry was looked for, except any that an order of spins or orbitals brings, so the crystal may be unstable against one.", "The hull is built from a list of measured and predicted phases of these elements, in the same method. Most of those were relaxed by a learned potential and then loosely by DFT, which in a few left the potential's cell as it was.", "A label such as Zn1 counts that element's sites, in the structure's order.", "The formation energy is relative to hcp Zn, black As (not its usual form) and O₂ molecules.", "The gap in r²SCAN is typically 20 to 30% too narrow, by our tests."], "structure": {"cell": {"a": 6.139, "b": 14.375, "c": 7.818}, "sites": [["Zn", "4e", 0, 0, 0.1852], ["Zn", "8i", 0.067, 0.2217, 0.2844], ["As", "4g", 0.0885, 0.6254, 0], ["As", "4h", 0.2268, 0.4017, 0.5], ["O", "4g", 0.1657, 0.0614, 0], ["O", "4h", 0.164, 0.2812, 0.5], ["O", "8i", 0.0863, 0.8957, 0.3261], ["O", "8i", 0.1524, 0.6998, 0.1748]], "relaxed_in": "r²SCAN", "before_relaxation": {"source": "a measured one from the Crystallography Open Database", "space_group": "Pbam", "cell": {"a": 6.092, "b": 14.407, "c": 7.811}, "sites": [["Zn", "4e", 0, 0, 0.1855], ["Zn", "8i", 0.0649, 0.2209, 0.2843], ["As", "4g", 0.0869, 0.6256, 0], ["As", "4h", 0.223, 0.4013, 0.5], ["O", "4g", 0.1696, 0.0608, 0], ["O", "4h", 0.1651, 0.2807, 0.5], ["O", "8i", 0.0904, 0.8965, 0.3264], ["O", "8i", 0.1519, 0.6997, 0.1738]]}}, "values": {"formation_energy_eV_per_atom": -1.516, "energy_above_hull_meV_per_atom": 0, "cohesive_energy_eV_per_atom": 3.99, "band_gap_eV": 3.9, "gap_is_direct": true, "least_direct_gap_eV": 3.9, "density_g_per_cm3": 4.26, "volume_Å3_per_atom": 15.68, "magnetic_order": "none", "dimensions_of_bonding": 3, "is_polar": false, "nearest_neighbours_Å": {"As–O": 1.77, "Zn–O": 1.93}, "neighbours": {"Zn1 and Zn2": "4 O at 1.93 to 1.98 Å [ZnO₄, with angles of 86 to 128°]", "As1 and As2": "3 O at 1.77 to 1.78 Å [AsO₃ trigonal pyramid]", "O1, O2, O3 and O4": "1 As at 1.77 to 1.78 Å and 2 Zn at 1.93 to 1.98 Å"}, "shortest_distances_of_other_pairs_Å": {"Zn–Zn": 2.9}, "lowest_mixture_of_other_formulas": [{"formula": "ZnAs2O4", "space_group": "P2_1/c", "share_of_atoms": 0.636, "formation_energy_eV_per_atom": -1.404, "structure_is_from": "the Materials Project"}, {"formula": "ZnO", "space_group": "P6_3mc", "share_of_atoms": 0.364, "formation_energy_eV_per_atom": -1.636, "structure_is_from": "the Materials Project"}], "energy_above_that_mixture_meV_per_atom": -28}, "measured": ["Measured at an unlisted temperature: a = 6.092 Å, b = 14.407 Å and c = 7.811 Å (Ghose et al., American Mineralogist 62, 1129, 1977; COD 9000591). The relaxed volume is 0.6% larger. In the measured cell, the relaxed fractional coordinates put every atom within 0.03 Å of its measured place.", "Measured: density 4.28 g/cm³ (reinerite, calculated from X-ray cell).", "Measured: density 4.27 g/cm³ (reinerite, specific gravity).", "Measured: volume 15.58 Å³/atom (diffraction)."], "notes_on_the_results": {"notes": ["Through its 4 O, Zn1 shares an edge with 1 Zn, and corners with 2 Zn (Zn–O–Zn 116°) and 4 As. Through its 4 O, Zn2 shares corners with 4 Zn (Zn–O–Zn 109 to 117°) and 4 As. Through its 3 O, each As shares corners with 6 Zn.", "Another structure of this formula, a measured one (COD 2017663) in space group P2_1/c, lies 2 meV per atom above the crystal, which counts as a tie, and its volume is about 2% smaller.", "The relaxed crystal is itself among the listed phases, one from the Materials Project, and the Materials Project or the COD lists a sample in its space group.", "No moments survive from a start with parallel spins.", "The band gap is direct, at Γ."]}, "run_times": {"relaxation_and_ground_state": ["The learned potential PET-MAD, first guess at the structure, which DFT may not use (44 atoms): 13 s on 4 vCPUs (AMD EPYC).", "r²SCAN single point, 2 runs (44 atoms): 21 s (60 k-points) and 22 s (18 k-points, spin-polarised) on 16 vCPUs (AMD EPYC).", "r²SCAN relaxation (44 atoms, 18 k-points, 6 steps): 21 s on 16 vCPUs (AMD EPYC).", "r²SCAN single point with band energies, 2 runs (44 atoms, 18 k-points): 14 s (bands at 4 k-points) and 21 s (bands at 36 k-points) on 16 vCPUs (AMD EPYC).", "Together these used 27 vCPU-minutes."]}}